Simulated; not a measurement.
{"formula": "YNi2B2C", "space_group": "I4/mmm", "property": "relaxed structure and ground state", "method": {"name": "r²SCAN+D3", "program": "dft", "in_general": "The crystal is relaxed with density functional theory in a plane-wave PAW code, using r²SCAN+D3, with spin. That is r²SCAN, a meta-GGA functional, with the D3(BJ) correction for dispersion forces. DFT starts from a learned potential's guess (PET-MAD or PET-OMat) where that lies near the starting structure, and from the starting structure too where the guess goes far. A few collinear magnetic orders are tried wherever a moment survives, and the relaxation keeps the starting symmetry unless such an order lowers it. All this is at 0 K, for perfectly ordered crystals, without zero-point energy, spin–orbit coupling or a Hubbard U. D3 adds an attraction between pairs of atoms, whose strength goes by their elements and their numbers of neighbours. It is used with Becke–Johnson damping and without its three-body term. D4 has one, but its pair terms differ too, since they depend on charges and have other fitted numbers. In the binding between layers, chains or molecules, that difference outweighed the triples in about half of 38 crystals that we compared. For some elements the pairs' strength can change abruptly with the number of neighbours, which put steps of up to 75 meV per atom in the energies of their measured crystals as we scaled the cells. Such steps turned up with Cr, Mn, Fe, Co, Ni, Ge, Mo, Tc, Ru, Pd, In, Sn, W, Re, Tl and Pb, though seldom with some of them."}, "notes": ["The dispersion term of r²SCAN+D3 can change abruptly with an atom's number of neighbours. As we scaled measured crystals' cells, this put steps of up to 15 meV per atom in the energies of some with Ni. We didn't check this crystal or its elements' references for such a step. One could make its cell and energy wrong."], "structure": {"cell": {"a": 3.506, "c": 10.358}, "sites": [["Y", "2a", 0, 0, 0], ["Ni", "4d", 0, 0.5, 0.25], ["B", "4e", 0, 0, 0.3562], ["C", "2b", 0, 0, 0.5]], "relaxed_in": "r²SCAN+D3", "starting_structure": "a calculated one from the Materials Project", "before_relaxation": {"space_group": "I4/mmm", "cell": {"a": 3.549, "c": 10.373}, "sites": [["Y", "2a", 0, 0, 0], ["Ni", "4d", 0, 0.5, 0.25], ["B", "4e", 0, 0, 0.3561], ["C", "2b", 0, 0, 0.5]]}}, "values": {"volume_Å3_per_atom": 10.61, "density_g_per_cm3": 6.26, "formation_energy_eV_per_atom": -0.573, "band_gap_eV": 0.0, "magnetic_order": "none"}, "notes_on_the_results": {"notes": ["Relaxed YNi₂B₂C: space group I4/mmm, 6 atoms in the primitive cell, 10.61 Å³ per atom, 6.26 g/cm³", "Neighbours: Y has 4 C at 2.48 Å, 8 B at 2.89 Å, 8 Ni at 3.13 Å and 4 Y at 3.51 Å. Ni has 4 B at 2.07 Å, 4 Ni at 2.48 Å and 4 Y at 3.13 Å [NiB₄ tetrahedron, angles 106 to 116°]. B has 1 C at 1.49 Å and 4 Ni at 2.07 Å. C has 2 B at 1.49 Å (180° apart) and 4 Y at 2.48 Å.", "Formation energy: −0.573 eV per atom, from hcp Y (space group P6_3/mmc, ferromagnetic in r²SCAN+D3, unlike the real metal; the moments lower it by about 40 meV per atom), ferromagnetic fcc Ni (space group Fm-3m), α-rhombohedral B (space group R-3m) and graphite (space group P6_3/mmc).", "Magnetism: no moments. No lower state came from starting with parallel or opposed spins.", "Band gap (r²SCAN+D3): none, so it is a metal. The density of states at the Fermi level, averaged over about 0.1 eV, is 0.54 per eV per atom."]}, "run_times": {"this_calculation": ["r²SCAN+D3 single point, 11 runs: from 5 s (6 atoms, 512 k-points, light settings) to 40 s (6 atoms, 512 k-points, spin-polarised, light settings) on 4 vCPUs, summing to 3.5 min.", "r²SCAN+D3 relaxation (6 atoms, 576 k-points, 6 steps): 30 s on 4 vCPUs (Intel Xeon).", "r²SCAN+D3 single point with band energies (6 atoms, 800 k-points, bands at 278 k-points): 16 s on 4 vCPUs (Intel Xeon).", "s-dftd3, D3 dispersion energies at several volumes (6 atoms): 1 s on 4 vCPUs (AMD EPYC).", "Together these used 17 vCPU-minutes."]}}